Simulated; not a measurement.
{"formula": "Sr3Ga4O9", "space_group": "P-1", "property": "surface energy and band edges", "of": {"face": "(1 0 0)", "termination": "O, with Sr at 0.24 Å beneath it as cut"}, "method": {"name": "r²SCAN on a slab", "program": "dft", "known_error": "In our r²SCAN tests on ten faces, ionisation energies were 0.8 eV too low on average and up to 1.7 (MgO and ZnO), and seven faces' affinities 0.4 eV off on average and up to 1.2; the surface energy is untested."}, "notes": ["The band edges are the crystal's own, and leave out the face's states in the gap.", "The slab is bare and stoichiometric. A learned potential (PET-OMat) chose its cut and starting positions, from which r²SCAN relaxed it, with its middle held. A reconstruction may have been missed.", "The remaining notes are on the crystal's structure and ground state.", "The gap in r²SCAN is typically 20 to 30% too narrow, by our tests."], "structure": {"cell": {"a": 6.752, "b": 8.037, "c": 9.721, "alpha": 85.1, "beta": 72.56, "gamma": 74.36}, "sites": [["Sr", "2i", 0.0587, 0.0521, 0.1889], ["Sr", "2i", 0.1855, 0.5684, 0.177], ["Sr", "2i", 0.3132, 0.2148, 0.4605], ["Ga", "2i", 0.2511, 0.7496, 0.4434], ["Ga", "2i", 0.3355, 0.5515, 0.7336], ["Ga", "2i", 0.3906, 0.1709, 0.8006], ["Ga", "2i", 0.4388, 0.8055, 0.919], ["O", "2i", 0.0195, 0.8168, 0.3761], ["O", "2i", 0.206, 0.3734, 0.7632], ["O", "2i", 0.2171, 0.7409, 0.6383], ["O", "2i", 0.2425, 0.0155, 0.8984], ["O", "2i", 0.292, 0.2423, 0.2027], ["O", "2i", 0.3016, 0.6359, 0.9123], ["O", "2i", 0.377, 0.5223, 0.371], ["O", "2i", 0.4104, 0.801, 0.1143], ["O", "2i", 0.4368, 0.8973, 0.3849]], "relaxed_in": "r²SCAN", "starting_structure": "a calculated one from the Materials Project", "slab": {"atoms": 96, "thickness_A": 18.7, "surface_cell": {"a": 8.04, "b": 9.72, "gamma": 85.1}}}, "values": {"surface_energy_J_per_m2": 0.75, "ionisation_energy_eV": 5.54, "electron_affinity_eV": 1.99, "gap_at_face_eV": 3.32, "filled_surface_states_above_valence_top_eV": 0.24, "tensile_surface_stress_averaged_over_directions_N_per_m": 0.3, "outer_atoms_move_out_from_slab_middle_A": {"O": -0.1}}, "ground_state": {"method": "r²SCAN", "program": "dft", "energy_above_hull_meV_per_atom": 0, "magnetic_order": "none"}, "notes_on_the_results": {"notes": ["A calculation of the band edges in HSE06 failed.", "The cut breaks 10.3 Sr–O (2.39 to 2.62 Å) bonds per nm², besides 2.6 Sr–O (3.30 Å) contacts, for the two new faces together."]}, "run_times": {"this_property": ["The learned potential PET-OMat, first guess at the structure, which DFT may not use (32 atoms): 11 s on 4 vCPUs (AMD EPYC).", "The learned potential PET-OMat, screening and relaxations of candidate slabs, 3 runs (at most 128 atoms): from 3.6 min (1 face) to 26 min (16 faces) on 16 vCPUs (AMD EPYC), summing to 35 min.", "r²SCAN relaxation in a fixed cell, 6 runs (cell with vacuum): from 29 s (64 atoms, 6 k-points, 6 steps) to 2.7 min (96 atoms, 4 k-points, 7 steps) on 16 vCPUs, summing to 7.1 min.", "r²SCAN single point, 13 runs: from 9 s (32 atoms, 3×3×3 k-mesh) to 79 s (96 atoms, 9 k-points, cell with vacuum) on 16 vCPUs, summing to 6.8 min.", "r²SCAN single point with band energies, 4 runs: from 9 s (32 atoms, 18 k-points, bands at 1 k-point) to 2.5 min (96 atoms, 9 k-points, bands at 17 k-points, cell with vacuum) on 16 vCPUs, summing to 5.5 min.", "r²SCAN single point with band energies (32 atoms, 12 k-points, bands at 1 k-point): 18 s on 4 vCPUs (AMD EPYC).", "HSE06 single point with band energies (32 atoms, 12 k-points, bands at 1 k-point): 35 s on 16 vCPUs (Intel Xeon).", "HSE06 single point, unfinished (64 atoms, 4 k-points, cell with vacuum): 5.0 h on 16 vCPUs (AMD EPYC).", "HSE06 single point, 2 runs (64 atoms, 4 k-points, cell with vacuum): 35 to 68 min each on 16 vCPUs.", "Together these used 122 vCPU-hours.", "These runs were for 3 cuts of its faces together."]}}